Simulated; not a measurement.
{"formula": "Ca3Pa2ZrN6", "space_group": "C2/m", "property": "electric field gradients and quadrupole couplings", "method": {"name": "r²SCAN", "program": "dft", "known_error": "In our tests on 74 crystals, 83 quadrupole couplings of various elements lay typically 10% from the measured ones, and within 25% four times in five, though small ones can be far off."}, "notes": ["The gradients are for atoms at rest. Vzz is the tensor's principal value of largest size. A coupling is the size of eQVzz/h, for the isotope's tabulated quadrupole moment Q (Stone, IAEA, INDC(NDS)-0833, 2021). A site's number counts its element's sites in the structure's order.", "Spin–orbit coupling is left out, which can move the gradients at and beside Pa. In our tests it moved some heavy elements' by next to nothing, and Bi's in Bi₂Se₃ by over half.", "The remaining notes are on the crystal's structure and ground state.", "Few compounds of Pa have been made, so a missing competing phase is likelier than usual.", "DFT can miss strong correlation in the 5f bands of protactinium, so the real states at the Fermi level may be quite different."], "caution": "Some of these results are doubtful; see the notes after them.", "structure": {"cell": {"a": 5.993, "b": 10.382, "c": 5.99, "beta": 109.38}, "sites": [["Ca", "2a", 0, 0, 0], ["Ca", "4g", 0, 0.3362, 0], ["Pa", "4h", 0, 0.1668, 0.5], ["Zr", "2d", 0, 0.5, 0.5], ["N", "4i", 0.2414, 0, 0.7173], ["N", "8j", 0.2375, 0.3344, 0.7157]], "relaxed_in": "r²SCAN", "starting_structure": "a calculated one from the Alexandria database"}, "values": {"sites": {"Ca1": {"Vzz_1e21_V_per_m2": -1.53, "asymmetry": 0.31, "isotope": "43Ca", "quadrupole_coupling_size_MHz": 1.51, "highest_NQR_line_MHz": 0.321}, "Ca2": {"Vzz_1e21_V_per_m2": -1.5, "asymmetry": 0.19, "isotope": "43Ca", "quadrupole_coupling_size_MHz": 1.48, "highest_NQR_line_MHz": 0.316}, "Pa": {"Vzz_1e21_V_per_m2": null}, "Zr": {"Vzz_1e21_V_per_m2": 3.93, "asymmetry": 0.01, "isotope": "91Zr", "quadrupole_coupling_size_MHz": 16.7, "highest_NQR_line_MHz": 5.02}, "N1": {"Vzz_1e21_V_per_m2": -1.27, "asymmetry": 0.95, "Vzz_axis": "along b", "isotope": "14N", "quadrupole_coupling_size_MHz": 0.629, "highest_NQR_line_MHz": 0.622}, "N2": {"Vzz_1e21_V_per_m2": -1.41, "asymmetry": 0.89, "Vzz_axis": "at 90° to its shortest bond (to Zr)", "isotope": "14N", "quadrupole_coupling_size_MHz": 0.695, "highest_NQR_line_MHz": 0.676}}}, "ground_state": {"method": "r²SCAN", "program": "dft", "energy_above_hull_meV_per_atom": 40, "magnetic_order": "none"}, "notes_on_the_results": {"notes": ["In 10²¹ V/m², Vzz comes out as +40.6 (asymmetry 0.02) at Pa. That isn't given as a value, since the f shell may be partly filled, and this calculation can't be relied on for which of its orbitals are filled.", "By Löwdin's projections, N1's p orbital along the axis of Vzz holds 1.40 electrons, and the two across it 1.37 each on average; N2's p orbital along the axis of Vzz holds 1.40 electrons, and the two across it 1.37 each on average. These counts move charge from anions to cations, so they compare only between sites with like neighbours, and to about 0.03 electron. In our tests an imbalance of under 0.2 electron followed the gradient poorly.", "At Ca1, Ca2 and Zr, a coarser mesh of k-points may change the gradient by up to a quarter, or by 0.04 × 10²¹ V/m² where it is small.", "Where the asymmetry is near 1, Vzz's sign and axis say little."]}, "run_times": {"this_property": ["r²SCAN single point with electric field gradients, 2 runs (12 atoms): 19 s (972 k-points) and 34 s (525 k-points) on 16 vCPUs.", "r²SCAN single point (12 atoms, 525 k-points): 28 s on 16 vCPUs (Intel Xeon).", "Together these used 22 vCPU-minutes."]}}